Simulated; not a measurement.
{"formula": "KGdTa2O7", "space_group": "P4/mmm", "property": "relaxed structure and formation energy", "method": {"name": "r²SCAN", "program": "dft", "known_error": "On oxides and halides in our tests, it missed measured formation enthalpies by 0.07 eV per atom and volumes by 1% on average. Its competing phases and elements may have used any of our builds. Put on one zero, their energies agreed within 0.13 meV per atom in nine of ten, but about one magnetic run in fifty ended in another state."}, "notes": ["A learned potential took the relaxation's first steps, and DFT finished it. No distortion of lower symmetry was looked for, except any that an order of spins or orbitals brings, so the crystal may be unstable against one.", "The values with spin–orbit coupling rest on a further run, with no atom moved and the spins started along c. All the others leave it out.", "The hull is built from a list of measured and predicted phases of these elements, in the same method. Most of those were relaxed by a learned potential and then loosely by DFT, which in a few left the potential's cell as it was.", "In our tests the cohesive energies of 22 transition metals missed by 0.4 eV per atom on average, and a compound carries its elements' errors in proportion.", "A label such as O1 counts that element's sites, in the structure's order.", "The formation energy is relative to bcc K, ferromagnetic hcp Gd, bcc Ta and O₂ molecules.", "Our list of phases has no other structure of this formula, so none was compared.", "Its gap is called direct or indirect in the zone of the magnetic cell, which is twice as large as the crystal's primitive cell and folds its bands.", "The gap in r²SCAN is typically 20 to 30% too narrow, by our tests.", "r²SCAN can choose the wrong magnetic order, or give one to a crystal that really has none."], "structure": {"cell": {"a": 3.839, "c": 11.045}, "sites": [["K", "1a", 0, 0, 0], ["Gd", "1b", 0, 0, 0.5], ["Ta", "2h", 0.5, 0.5, 0.2979], ["O", "1d", 0.5, 0.5, 0.5], ["O", "2h", 0.5, 0.5, 0.1359], ["O", "4i", 0, 0.5, 0.3397]], "relaxed_in": "r²SCAN", "before_relaxation": {"source": "a guess, made by putting other elements into a structure that a learned potential had relaxed, and scaling its cell", "space_group": "P4/mmm", "cell": {"a": 3.89, "c": 11.269}, "sites": [["K", "1a", 0, 0, 0], ["Gd", "1b", 0, 0, 0.5], ["Ta", "2h", 0.5, 0.5, 0.3], ["O", "1d", 0.5, 0.5, 0.5], ["O", "2h", 0.5, 0.5, 0.1404], ["O", "4i", 0, 0.5, 0.3378]]}}, "values": {"formation_energy_eV_per_atom": -3.115, "energy_above_hull_meV_per_atom": 132, "cohesive_energy_eV_per_atom": 6.81, "band_gap_eV": 2.6, "gap_is_direct": true, "least_direct_gap_eV": 2.6, "density_g_per_cm3": 6.84, "volume_Å3_per_atom": 14.8, "magnetic_order": "antiferromagnetic", "kind_of_order_is_decided_in_this_method": true, "net_moment_μB_per_formula_unit": 0.0, "formation_energy_with_spin_orbit_eV_per_atom": -3.112, "band_gap_with_spin_orbit_eV": 2.59, "dimensions_of_bonding": 3, "is_polar": false, "nearest_neighbours_Å": {"Ta–O": 1.79, "Gd–O": 2.61, "K–O": 3.1}, "neighbours": {"K": "8 O at 3.10 Å [distorted KO₈ cube]", "Gd": "12 O (8 at 2.61 and 4 at 2.71 Å) [GdO₁₂ cuboctahedron]", "Ta": "6 O (1 at 1.79, 4 at 1.97 and 1 at 2.23 Å) [TaO₆ octahedron, uneven bonds, angles 76 to 104°]", "O1": "2 Ta at 2.23 Å (180° apart) and 4 Gd at 2.71 Å", "O2": "1 Ta at 1.79 Å and 4 K at 3.10 Å", "O3": "2 Ta at 1.97 Å (153° apart) and 2 Gd at 2.61 Å"}, "shortest_distances_of_other_pairs_Å": {"Gd–Ta": 3.51, "K–K": 3.84, "Gd–Gd": 3.84, "Ta–Ta": 3.84}, "lowest_mixture_of_other_formulas": [{"formula": "GdTaO4", "space_group": "P2/c", "share_of_atoms": 0.545, "formation_energy_eV_per_atom": -3.512, "structure_is_from": "the Materials Project"}, {"formula": "KTaO3", "space_group": "Pm-3m", "share_of_atoms": 0.455, "formation_energy_eV_per_atom": -2.928, "structure_is_from": "the Materials Project"}], "energy_above_that_mixture_meV_per_atom": 132}, "notes_on_the_results": {"notes": ["The lowest orders that were compared lie within 1 meV per magnetic atom of each other, so in this method the crystal would order only below about 10 K, if at all, unless other pairs of spins couple more strongly.", "Through its 12 O, Gd shares faces with 4 Gd and 8 Ta, and corners with 4 Gd. Through its 6 O, Ta shares faces with 4 Gd, and corners with 5 Ta (Ta–O–Ta 153 to 180°). That count leaves out K."]}, "run_times": {"relaxation_and_ground_state": ["The learned potential PET-OMat, first guess at the structure, which DFT may not use (11 atoms): 13 s on 4 vCPUs (AMD EPYC).", "r²SCAN single point, 11 runs (spin-polarised): from 12 s (11 atoms, 50 k-points, light settings) to 34 s (22 atoms, 32 k-points, light settings) on 4 vCPUs (Intel Xeon), summing to 3.7 min.", "r²SCAN single point (22 atoms, 128 k-points, spin-polarised): 20 s on 16 vCPUs (Intel Xeon).", "r²SCAN relaxation (11 atoms, 50 k-points, spin-polarised, 6 steps): 34 s on 4 vCPUs (Intel Xeon).", "r²SCAN single point with band energies, 2 runs (22 atoms, 128 k-points, spin-polarised): 22 s (bands at 13 k-points) and 31 s (bands at 43 k-points) on 16 vCPUs (Intel Xeon).", "r²SCAN single point with band energies (22 atoms, 18 k-points, bands at 9 k-points, spin-polarised): 26 s on 4 vCPUs (Intel Xeon).", "r²SCAN+SOC single point with band energies (22 atoms, 18 k-points, bands at 9 k-points): 11 s on 16 vCPUs (AMD EPYC).", "Together these used 42 vCPU-minutes."]}}